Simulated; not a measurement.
{"formula": "Cd4ZnS5", "space_group": "R3m", "property": "lattice thermal conductivity", "of": {"temperature_K": 300}, "method": {"name": "the phonons' Boltzmann equation with three-phonon, four-phonon and isotope scattering, and wave-like tunnelling between branches, on forces from r²SCAN", "program": "The DFT code, phono3py 4.13 and FourPhonon 1.3, with our own scripts for the force constants", "known_error": "In our test of r²SCAN near 300 K on 44 crystals that are bonded in three dimensions, it lay typically 13% above single crystals' measured values and 50% above polycrystals', and one in ten was off by a factor of 2."}, "notes": ["Cd and Zn are ordered here on sites with like surroundings, over which a real sample may mix them at random. The conductivity is the ordered model's. Scattering by disorder is left out, so the disordered alloy's may be several times lower, above all where it mixes unlike masses.", "The conductivity is a mean over directions, for the perfect lattice as it is at 0 K, whether or not that survives to this temperature.", "The force constants were fitted to the forces in 142 randomly displaced supercells, with Born charges found by perturbation theory with r²SCAN.", "The strongest bonds set the cubic forces' share, which says little of a loosely held atom.", "The carriers' medians are weighted by the heat that each mode carries, and that of the free path needn't be the product of the other two. These medians follow whichever modes still carry the heat, so more scattering can raise them.", "Branches are counted from the lowest at each wavevector.", "The phonons' mesh has 867 wavevectors, and a listed mode's share of the heat is that of all its equivalent wavevectors together. The modes nearest Γ also stand for the longer waves that the mesh misses, so their shares, and those of the lowest frequencies, depend on the mesh. The four-phonon rates are sampled at random, so the lifetime and share of a mode that is scattered mostly that way can be far off.", "Tunnelling between branches is in the conductivity, and is left out of the shares of the heat and of the medians.", "The grains' walls are taken to scatter every phonon. The values by axis within one grain have the bulk crystal's tunnelling.", "An element's sites are numbered in the order in which the structure lists them.", "Wavevectors q are in the reciprocal axes of the conventional cell.", "The remaining notes are on the crystal's structure and ground state.", "The gap in r²SCAN is typically 20 to 30% too narrow, by our tests."], "structure": {"cell": {"a": 4.078, "c": 50.371}, "sites": [["Cd", "3a", 0, 0, 0], ["Cd", "3a", 0, 0, 0.1963], ["Cd", "3a", 0, 0, 0.4019], ["Cd", "3a", 0, 0, 0.5981], ["Zn", "3a", 0, 0, 0.7988], ["S", "3a", 0, 0, 0.0503], ["S", "3a", 0, 0, 0.2465], ["S", "3a", 0, 0, 0.4524], ["S", "3a", 0, 0, 0.6484], ["S", "3a", 0, 0, 0.8449]], "relaxed_in": "r²SCAN", "starting_structure": "a calculated one from the Alexandria database"}, "values": {"conductivity_W_per_m_K": 7.3, "conductivity_by_axis_W_per_m_K": {"a": 7.7, "b": 7.7, "c": 6.6}, "isotopically_pure_conductivity_W_per_m_K": 7.5, "conductivity_in_100_nm_grains_W_per_m_K": 3.7, "conductivity_by_axis_within_one_100_nm_grain_W_per_m_K": {"a": 4.2, "b": 4.2, "c": 2.7}, "frequency_below_which_heat_is_carried_in_100_nm_grains_cm-1": {"50%": 48, "90%": 107}, "percent_of_heat_by_the_lowest_three_branches_in_100_nm_grains": 39, "lattice_thermal_diffusivity_mm2_per_s": 4.6, "isochoric_heat_capacity_MJ_per_m3_K": 1.58, "heat_carriers": {"median_free_path_nm": 100, "median_speed_km_per_s": 2.0, "median_lifetime_ps": 47, "percent_of_heat_capacity_that_carries_half_the_heat": 1.1}, "frequency_below_which_heat_is_carried_cm-1": {"50%": 36, "90%": 71}, "percent_of_heat_by_frequency_cm-1": {"0 to 20": 15, "20 to 40": 43, "40 to 60": 25, "60 to 80": 9, "80 to 100": 3, "100 to 120": 2, "over 120": 3}, "percent_of_heat_by_branch": {"1": 20, "2": 20, "3": 13, "4": 6, "5": 10, "6": 6, "7 to 30": 24}, "modes_that_carry_the_most_heat": [{"branch": 3, "at": "q = (1/17, 0, 0)", "equivalent_wavevectors": 6, "frequency_cm-1": 25, "speed_km_per_s": 4.6, "lifetime_ps": 93, "percent_of_heat": 5.1}, {"branch": 1, "at": "q = (1/17, 0, 0)", "equivalent_wavevectors": 6, "frequency_cm-1": 10, "speed_km_per_s": 2.1, "lifetime_ps": 340, "percent_of_heat": 4.1}, {"branch": 2, "at": "q = (1/17, 0, 0)", "equivalent_wavevectors": 6, "frequency_cm-1": 12, "speed_km_per_s": 2.1, "lifetime_ps": 320, "percent_of_heat": 3.8}, {"branch": 5, "at": "q = (0, 0, 1)", "equivalent_wavevectors": 2, "frequency_cm-1": 32, "speed_km_per_s": 4.7, "lifetime_ps": 100, "percent_of_heat": 2.9}, {"branch": 6, "at": "q = (0, 1/17, 1)", "equivalent_wavevectors": 6, "frequency_cm-1": 37, "speed_km_per_s": 4.1, "lifetime_ps": 62, "percent_of_heat": 2.8}, {"branch": 1, "at": "q = (1/17, 1/17, 1)", "equivalent_wavevectors": 12, "frequency_cm-1": 22, "speed_km_per_s": 2.2, "lifetime_ps": 120, "percent_of_heat": 2.4}, {"branch": 2, "at": "q = (0, 1/17, 1)", "equivalent_wavevectors": 6, "frequency_cm-1": 22, "speed_km_per_s": 2.6, "lifetime_ps": 100, "percent_of_heat": 1.9}, {"branch": 5, "at": "q = (1/17, 0, 1)", "equivalent_wavevectors": 6, "frequency_cm-1": 36, "speed_km_per_s": 4.0, "lifetime_ps": 42, "percent_of_heat": 1.9}], "heat_capacity_weighted_anharmonic_linewidth_percent_of_frequency": 1.6, "cubic_forces_at_classical_thermal_displacements_percent_of_harmonic": 23, "four_phonon_percent_of_heat_carrying_phonons_scattering": 28, "tunnelling_percent_of_conductivity": 2}, "ground_state": {"method": "r²SCAN", "program": "dft", "energy_above_hull_meV_per_atom": 24, "magnetic_order": "none"}, "notes_on_the_results": {"notes": ["The conductivity would be 51% higher without four-phonon scattering, and 1% lower in the relaxation-time approximation.", "Our own correction for the longest sound waves, which phono3py's mesh samples poorly, gives 12% of the conductivity.", "Tunnelling isn't calculated again for the mean values without four-phonon scattering, with one isotope of each element and in grains, but is held at 0.12 W/(m K).", "By the fitted force constants, the lowest optical mode at Γ is 30 cm⁻¹, moving the atoms mostly perpendicular to c, with 68% of its kinetic energy on Cd (38% on Cd1 and 27% on Cd2), 21% on S and 11% on Zn; and the lowest mode of the waves that double the cell, at q = (0, 0, 3/2), is 16 cm⁻¹, moving the atoms mostly perpendicular to c, with 60% of its kinetic energy on Cd (31% on Cd2 and 15% on Cd3), 24% on S and 17% on Zn. Under 40 cm⁻¹ the fit can be off by tens of cm⁻¹, and can hide a weak instability.", "A separate calculation of its harmonic spectrum, by frozen waves, found no imaginary mode at its own wavevectors."]}, "run_times": {"this_property": ["Drawing of randomly displaced supercells: 1 s on 4 vCPUs (Intel Xeon).", "r²SCAN single point, 114 runs: from 16 s (40 atoms, 4 k-points) to 34 s (50 atoms, 4 k-points) on 4 vCPUs (AMD EPYC), summing to 50 min.", "r²SCAN single point, 32 runs: from 10 s (40 atoms, 8 k-points) to 36 s (30 atoms, 32 k-points) on 16 vCPUs, summing to 8.2 min.", "r²SCAN DFPT permittivity and Born charges with their ground state (10 atoms, 100 k-points, further k-points of its own for the field's response): 34 s on 16 vCPUs (AMD EPYC).", "phono3py and FourPhonon, phonon Boltzmann transport with three-phonon scattering and randomly sampled four-phonon processes, after a fit of force constants to given forces (10 atoms, 867 three-phonon q-points): 4.8 min on 16 vCPUs (AMD EPYC).", "Together these used 6.9 vCPU-hours."]}}